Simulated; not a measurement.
{"title": "Later ligand exchange, on hydroxylated monoclinic HfO₂(001), with 7.6 bridging OH per nm²: first AlMe₃ monomer binds at O–H and loses Me as CH₄; and in this step the grafted group loses Me as CH₄ to another O–H", "sort": "later ligand exchange", "process": "Steps of this sort occur in a precursor's half-cycle of atomic layer deposition. These molecules and this surface are one of many combinations that were calculated for comparison, and need not be a working process.", "equation": "O–H* + O–AlMe₂* → (O)₂AlMe* + CH₄", "notation": "A star marks what is bound to the surface. The atoms before a grafted atom count the surface's hydrogens that its ligands have taken, and it may be bonded to more. Me is methyl.", "surface": "hydroxylated monoclinic HfO₂(001), with 7.6 bridging OH per nm², carrying the product of O–H* + AlMe₃ → O–AlMe₂* + CH₄. Its Al atom is bonded to two O and one OH of the face's own", "molecules": ["AlMe₃, trimethylaluminium (TMA)", "CH₄, methane"], "series": [{"series": "on several surfaces: first AlMe₃ monomer binds at X–H and loses Me as CH₄; and in this step the grafted group loses Me as CH₄ to another X–H", "what_changes": "the surface", "here": "hydroxylated monoclinic HfO₂(001), with 7.6 bridging OH per nm²"}, {"series": "on hydroxylated monoclinic HfO₂(001), with 7.6 bridging OH per nm²: first MMe₃ binds at O–H and loses Me as CH₄; and in this step the grafted group loses Me as CH₄ to another O–H", "what_changes": "the central atom M", "here": "Al"}, {"series": "on hydroxylated monoclinic HfO₂(001), with 7.6 bridging OH per nm²: first AlL₃ binds at O–H and loses L as HL; and in this step the grafted group loses L as HL to another O–H", "what_changes": "the ligand L", "here": "Me"}, {"series": "on hydroxylated monoclinic HfO₂(001), with 7.6 bridging OH per nm²: first a precursor of Al binds at O–H and loses Me as CH₄; and in this step the grafted group loses Me as CH₄ to another O–H", "what_changes": "the rest of the precursor", "here": "AlMe₃ monomer"}, {"series": "on hydroxylated monoclinic HfO₂(001), with 7.6 bridging OH per nm²: AlMe₃ monomer loses one Me after another, the first as it arrives from the gas", "what_changes": "the number of ligands already lost", "here": 1}], "method": {"slab": "The slab was cut from the bulk crystal, with 4 trilayers, of which the lowest is held. Water was split on it, at places that were sought with the learned potential PET-MAD and ranked in r²SCAN+rVV10. Its back has the same ending, which is held too. The cell has r²SCAN+rVV10's own lattice constants. For this record DFT relaxed all but the 36 held atoms of the slab's 128 (AlHf₃₂C₂H₂₁O₇₂), in a periodic cell of 10.18 by 10.37 Å at 90° (1.06 nm²) that is 27.5 Å high. Any DFT that went into making the slab beforehand, as for its lattice constants, was done in our DFT code, another plane-wave PAW code.", "dft": "Plane-wave PAW DFT in VASP 6.6.1, with a cutoff of 500 eV, the Γ point alone, Gaussian smearing of 0.01 eV and a dipole correction. Each gas is one molecule in a box, at the same cutoff. The PAW datasets are VASP's Al, C_GW_new, H_GW, Hf_sv_GW and O_GW_new, whose projectors are applied in real space on slabs. Structures were converged on r²SCAN+rVV10's own forces, to 0.03 eV/Å unless a doubt says otherwise, by our optimiser, in which a learned potential only chooses the next point. Each energy is then a single point from a fresh start, with its total moment held at a whole number. Where a closed shell on a slab had orbitals that polarise easily, or a narrow gap, a start with opposed moments was tried too, and a triplet if that won, if the gap was narrow or, in r²SCAN+rVV10, if one atom had filled and empty levels close together. A molecule with a small gap was tried at other total moments. Other methods began from r²SCAN+rVV10's moments, and on a slab kept an open shell's total. The lowest state is given, and that search can miss a lower one. The values in HSE06-D3(BJ), rev-vdW-DF2 and RPBE are such single points on r²SCAN+rVV10's structures, and not those methods' own minima or saddles. RPBE has no dispersion term, so can put a state that dispersion binds, as it does a large adsorbed molecule, far too high. Short launches in RPBE start each run, seed its spins, and print the charges of r²SCAN+rVV10's orbitals, which they then hold still. Their energies and forces, of which VASP can warn, aren't used.", "search": "Paths were searched with the potential PET-MAD (PET-MAD-S 1.6, learned from r²SCAN without spin), with D3(BJ) added. From 24 choices of reacting atoms it relaxed 211 poses with the bonds half made, tried to climb from 32 of them to saddles, and drove the bonds from 20 other starts, and found 27 paths, repeats included. The choices were of these sorts: at an OH bonded to one Al and two Hf, with that group's own hydrogen; at an OH bonded to two Hf, with that group's own hydrogen; at an OH bonded to two Hf, with the proton of a neighbour, an OH bonded to two Hf; at an OH bonded to one Al and two Hf, with the proton of a neighbour, an OH bonded to two Hf; at an O atom bonded to three Hf, with the proton of a neighbour, an OH bonded to two Hf; with the proton of an OH bonded to two Hf, the Al keeping the bonds that it has. A second learned potential made 184 further searches for saddles. The path that is given began as the second potential's proposal. 6 of the lowest paths were then tried in DFT. The record gives one that runs downhill from the gas if there is one, and otherwise the lowest, preferring those without side reactions. Each saddle has a negative curvature in DFT, and was followed down on both sides. A lower path, or another reaction altogether, may exist.", "zero_point_terms": "They are harmonic, from the vibrations of 15 atoms at and around the reacting bonds, with all the others held. Each is for r²SCAN+rVV10's own states, and needn't suit a method whose value is between others. DFT's are from central differences of 0.03 Å, which soften the turning of an X–H, so that a free H₂'s or HF's reads up to about 200i cm⁻¹. "}, "known_errors": ["This sort of step missed our check against measurements. Against 4 measured apparent activation energies, of silanes with silica's OH and of water with Al–CH₃, with zero-point terms added, r²SCAN+rVV10 was off by 0.27 eV on average (31% of their mean size), and too low in 2. On the same structures the error was 0.26 eV (30%) in HSE06-D3(BJ), 0.28 eV (33%) in rev-vdW-DF2, 0.48 eV (56%) in RPBE. Of 5 differences over 0.3 eV between those cases, r²SCAN+rVV10 had the right sign in 3, and was off by 0.45 eV (55%) on average. One reference was measured in supercritical CO₂, and one is our slope through two measured rates. No barrier of a metal precursor, or on a nitride, was checked. As a rough test of energies, one molecule's ligand exchanges in r²SCAN+rVV10 released this share of a whole cycle's measured heat, which includes the film's condensation: 72% for Al₂O₃. These checks, and any counts of repeated searches, are from calculations in our DFT code, another code. On our DFT code's structures for 81 cases, VASP's barriers and energies differed from that code's by a mean 0.016 eV in r²SCAN+rVV10 (1.4% of their mean size), by 0.009 eV or less in HSE06-D3(BJ) and RPBE (under 1%), and by 0.031 eV in rev-vdW-DF2 (3%). In the 38 quickest of 64 cases that were repeated whole, r²SCAN+rVV10's values differed by a median 0.013 eV (1%). But three of those searches ended with another path or site, and had values up to fourfold, or 1.5 eV, apart.", "In 97 random steps of this kind, searched with one potential, a second search with twice the tries found a path more than 0.1 eV lower, or one with no barrier, in 16, where barriers averaged 0.9 eV. Three slower ones hadn't ended, and neither search can find a mechanism that wasn't among its routes.", "In our DFT code, a finer k-mesh moved barriers and reaction energies by under 0.01 eV on average (under 1%), and by 0.17 eV at most.", "Energies are electronic ones, extrapolated to no smearing, with no zero-point, thermal or entropy terms and no spin–orbit coupling. They hold for this slab and coverage, and the slab's size wasn't varied for this case."], "doubts": ["Some of these results are doubtful; see the notes after them."], "reacting_bonds": {"site_and_mechanism": "at an OH bonded to one Al and two Hf, with that group's own hydrogen", "bonds_to_form": ["H117–C121"], "bonds_to_break": ["O112–H117", "Al120–C121"]}, "outcome": "One saddle was found on the path.", "values": [{"quantity": "barrier", "definition": "The energy of the saddle less that of the surface before the step.", "eV": {"r²SCAN+rVV10": 0.67, "HSE06-D3(BJ)": 0.71, "rev-vdW-DF2": 0.63, "RPBE": 0.57}, "agreement": "The slab's 3 methods with dispersion span 0.08 eV, or 12% of r²SCAN+rVV10's value.", "zero_point_term_to_add_eV": {"r²SCAN+rVV10": -0.1}}, {"quantity": "reverse barrier, with further reactions", "definition": "The energy of the saddle less that of the path's end. It isn't that of the equation as written, since other bonds have changed too (in the path's end, Hf98–C125 parted).", "eV": {"r²SCAN+rVV10": 1.79, "HSE06-D3(BJ)": 1.84, "rev-vdW-DF2": 1.78, "RPBE": 2.02}, "agreement": "The slab's 3 methods with dispersion span 0.06 eV, or 3% of r²SCAN+rVV10's value.", "zero_point_term_to_add_eV": {"r²SCAN+rVV10": -0.09}}, {"quantity": "reaction energy, with further reactions", "definition": "The energy of the products apart less that of the surface before the step. It's negative where the step releases energy. The surface after was relaxed from this path's end, and may not be in its lowest form. It isn't that of the equation as written, since other bonds have changed too (in the surface after the step, Hf98–C125 parted).", "eV": {"r²SCAN+rVV10": -0.85, "HSE06-D3(BJ)": -0.85, "rev-vdW-DF2": -0.95, "RPBE": -1.63}, "agreement": "The slab's 3 methods with dispersion agree on the sign, and span 0.10 eV, or 12% of r²SCAN+rVV10's value. RPBE, without dispersion, has the same sign as r²SCAN+rVV10.", "zero_point_term_to_add_eV": {"r²SCAN+rVV10": -0.05}}, {"quantity": "reaction energy to the lowest product found", "definition": "The same equation's energy, to the lowest product of a separate search over sites and conformers, which a learned potential proposed and DFT relaxed. No path to that product was calculated. This case's series take this value. Its route or site, before it relaxed: at an OH bonded to one Al and two Hf, with the proton of a neighbour, an OH bonded to two Hf. In it Hf98 is bonded to O107, O86, O92, O103, O113 and O83; O102 is bonded to H117, Hf97 and Hf94; O112 is bonded to Al120, Hf97 and Hf93; H117 is bonded to O102; Al120 is bonded to O112, O103, O108 and C121.", "eV": {"r²SCAN+rVV10": -0.85, "HSE06-D3(BJ)": -0.85, "rev-vdW-DF2": -0.95, "RPBE": -1.63}, "agreement": "The slab's 3 methods with dispersion agree on the sign, and span 0.10 eV, or 12% of r²SCAN+rVV10's value. RPBE, without dispersion, has the same sign as r²SCAN+rVV10."}, {"quantity": "reaction energy before anything leaves, with further reactions", "definition": "The energy of the path's end less that of the surface before the step. It isn't that of the equation as written, since other bonds have changed too (in the path's end, Hf98–C125 parted).", "eV": {"r²SCAN+rVV10": -1.12, "HSE06-D3(BJ)": -1.13, "rev-vdW-DF2": -1.15, "RPBE": -1.45}, "agreement": "The slab's 3 methods with dispersion agree on the sign, and span 0.03 eV, or 3% of r²SCAN+rVV10's value. RPBE, without dispersion, has the same sign as r²SCAN+rVV10.", "zero_point_term_to_add_eV": {"r²SCAN+rVV10": -0.01}}, {"quantity": "desorption energy of what leaves, with further reactions", "definition": "The energy of the products apart less that of the path's end. It includes the surface's relaxation afterwards, and no barrier to it was searched for. It isn't that of the equation as written, since other bonds have changed too (in the surface after the step, Hf98–C125 parted; in the path's end, Hf98–C125 parted).", "eV": {"r²SCAN+rVV10": 0.27, "HSE06-D3(BJ)": 0.28, "rev-vdW-DF2": 0.21, "RPBE": -0.18}, "agreement": "The slab's 3 methods with dispersion agree on the sign, and span 0.07 eV, or 26% of r²SCAN+rVV10's value. RPBE, without dispersion, has the opposite sign to r²SCAN+rVV10.", "zero_point_term_to_add_eV": {"r²SCAN+rVV10": -0.04}}], "rate_constants": {"about": "log₁₀ of rates in s⁻¹ over one saddle at one site, by harmonic transition-state theory. Each takes its method's energies, and r²SCAN+rVV10's quantum vibrations of the atoms that the zero-point terms cover, with those under 50 cm⁻¹ raised to that. The spread is that of the methods with dispersion. It isn't the whole error, since tunnelling, other paths, anharmonic motion and the other atoms' entropy are left out. None is given where a barrier is too low for the theory, or from a molecule that the method binds by under 3kT. They haven't been checked against measurements, and aren't rates of growth or etching.", "tables": [{"of": "From the surface before the step over the saddle.", "rates": [{"celsius": 100, "log10_per_second": {"r²SCAN+rVV10": 5.0, "HSE06-D3(BJ)": 4.5, "rev-vdW-DF2": 5.6, "RPBE": 6.4}, "spread_in_decades": 1.1}, {"celsius": 200, "log10_per_second": {"r²SCAN+rVV10": 6.7, "HSE06-D3(BJ)": 6.2, "rev-vdW-DF2": 7.1, "RPBE": 7.7}, "spread_in_decades": 0.9}, {"celsius": 300, "log10_per_second": {"r²SCAN+rVV10": 7.7, "HSE06-D3(BJ)": 7.4, "rev-vdW-DF2": 8.1, "RPBE": 8.6}, "spread_in_decades": 0.7}, {"celsius": 400, "log10_per_second": {"r²SCAN+rVV10": 8.5, "HSE06-D3(BJ)": 8.1, "rev-vdW-DF2": 8.7, "RPBE": 9.2}, "spread_in_decades": 0.6}]}]}, "notes": ["HSE06-D3(BJ)'s exact exchange is on VASP's coarser grid (PRECFOCK = Fast). "], "states": {"about": "All of these are r²SCAN+rVV10's, unless a key names another method. An atom's number is its place in the cell, and a bonded neighbour is any atom within about 1.3 times the sum of the covalent radii, which at a saddle can be a mere contact. Energies count from the surface before the step, with any arriving gas far away. An imaginary wavenumber is from DFT's curvature along a direction that the optimiser's model gave, so its size is roughly a lower limit. Stiff vibrations are the harmonic ones above 1300 cm⁻¹, of the atoms around the reacting bonds alone. A slab's gap and edges are those of the whole thin slab at its k-points, surface states and underside included, so they aren't the material's own. Where a molecule has no bound empty level, its LUMO is a state of its box. The dipole is the whole cell's, and is positive where its positive end is on top. Bader's charges are from VASP's smooth valence density, in basins that critic2 found, and in tests lay up to 0.23 e from those of our DFT code (about 6% of Si's, and 10% of H's). ", "in_order": [{"state": "the surface before the step", "is": "a minimum", "energy_eV": 0.0, "lengths_Å": {"H117–C121": 2.79, "O112–H117": 0.96, "Al120–C121": 1.97}, "bonded_neighbours_Å": {"O112": "H117 0.96, Hf97 2.14, Hf93 2.27, Al120 2.15", "H117": "O112 0.96", "Al120": "O103 1.82, O108 1.85, O112 2.15, C121 1.97, C125 2.09", "C121": "H122 1.09, H123 1.10, H124 1.10, Al120 1.97"}, "bader_charges_e": {"O112": -1.38, "H117": 0.66, "Al120": 2.41, "C121": -0.59}, "gap_eV": {"r²SCAN+rVV10": 3.8, "HSE06-D3(BJ)": 4.78}, "band_edges_from_the_vacuum_eV": {"r²SCAN+rVV10": {"highest_filled": -6.19, "lowest_empty": -2.39}, "HSE06-D3(BJ)": {"highest_filled": -6.77, "lowest_empty": -1.99}}, "dipole_e_Å": -0.05}, {"state": "the path's start", "is": "a minimum", "energy_eV": 0.0, "lengths_Å": {"H117–C121": 2.78, "O112–H117": 0.96, "Al120–C121": 1.97}}, {"state": "the saddle", "is": "a saddle", "energy_eV": 0.67, "lengths_Å": {"H117–C121": 1.39, "O112–H117": 1.22, "Al120–C121": 2.15}, "angles_deg": {"O112–H117–C121": 167, "Al120–C121–H117": 59}, "imaginary_wavenumber_per_cm": 1066, "bonded_neighbours_Å": {"O112": "H117 1.22, Hf97 2.06, Hf93 2.17, Al120 2.15", "H117": "O112 1.22, C121 1.39, Al120 1.85", "Al120": "O103 1.79, O108 1.80, O112 2.15, H117 1.85, C125 2.00, C121 2.15", "C121": "H124 1.09, H123 1.09, H122 1.10, H117 1.39, Al120 2.15"}, "bader_charges_e": {"O112": -1.34, "H117": 0.44, "Al120": 2.42, "C121": -0.52}, "gap_eV": {"r²SCAN+rVV10": 4.36, "HSE06-D3(BJ)": 5.34}, "dipole_e_Å": 0.08, "other_bonds_since_the_reactants": "Hf98–C125 parted"}, {"state": "the path's end", "is": "a minimum", "energy_eV": -1.12, "lengths_Å": {"H117–C121": 1.09, "O112–H117": 2.62, "Al120–C121": 5.0}, "bonded_neighbours_Å": {"O112": "Al120 1.78, Hf97 2.07, Hf93 2.17", "H117": "C121 1.09", "Al120": "O112 1.78, O103 1.79, O108 1.80, C125 1.94", "C121": "H124 1.09, H123 1.09, H117 1.09, H122 1.09"}, "bader_charges_e": {"O112": -1.42, "H117": 0.0, "Al120": 2.41, "C121": -0.01}, "gap_eV": {"r²SCAN+rVV10": 4.74, "HSE06-D3(BJ)": 5.79}, "dipole_e_Å": -0.06, "other_bonds_since_the_reactants": "Hf98–C125 parted"}, {"state": "the surface after the step", "is": "a minimum", "stiff_vibrations_per_cm": [1433, 1438, 3001, 3071, 3091], "bonded_neighbours_Å": {"O112": "Al120 1.78, Hf97 2.06, Hf93 2.16", "Al120": "O112 1.78, O103 1.79, O108 1.80, C125 1.94"}, "bader_charges_e": {"O112": -1.42, "Al120": 2.41}, "gap_eV": {"r²SCAN+rVV10": 4.71, "HSE06-D3(BJ)": 5.76}, "band_edges_from_the_vacuum_eV": {"r²SCAN+rVV10": {"highest_filled": -7.2, "lowest_empty": -2.5}, "HSE06-D3(BJ)": {"highest_filled": -7.87, "lowest_empty": -2.11}}, "dipole_e_Å": -0.11, "other_bonds_since_the_reactants": "Hf98–C125 parted"}, {"state": "the leaving gas", "is": "a molecule of CH₄", "lengths_Å": {"H117–C121": 1.09}, "bonded_neighbours_Å": {"H117": "C121 1.09", "C121": "H124 1.09, H122 1.09, H117 1.09, H123 1.09"}, "bader_charges_e": {"H117": 0.01, "C121": 0.01}, "homo_lumo_gap_eV": {"r²SCAN+rVV10": 9.67, "HSE06-D3(BJ)": 10.15}}]}, "structures": {"about": "Positions in Å of the reacting groups and the atoms that hold them, with the vacuum along +z. The slab is periodic in its plane, so two bonded atoms may be printed a cell apart. The minima and saddles are r²SCAN+rVV10's.", "the path's start": "Hf93 6.72 7.94 15.50; Hf97 8.86 10.57 15.73; O103 5.55 9.42 16.32; O108 7.41 11.57 16.77; O112 7.95 9.11 17.01; H117 8.39 8.49 17.61; Al120 6.34 10.35 17.67; C121 6.70 9.66 19.48; H122 6.72 8.57 19.50; H123 5.97 9.98 20.23; H124 7.69 9.98 19.84; C125 4.73 11.60 18.12", "the saddle": "Hf93 6.74 7.99 15.54; Hf97 8.87 10.53 15.73; O103 5.49 9.49 16.38; O108 7.48 11.65 16.78; O112 7.94 9.13 16.93; H117 7.63 9.19 18.11; Al120 6.39 10.47 17.59; C121 7.09 9.48 19.36; H122 7.78 8.68 19.68; H123 6.10 9.15 19.69; H124 7.37 10.37 19.93; C125 5.01 11.63 18.46", "the path's end": "Hf93 6.74 8.00 15.55; Hf97 8.87 10.53 15.73; O103 5.46 9.55 16.40; O108 7.44 11.66 16.77; O112 7.90 9.17 16.96; H117 9.49 7.42 18.07; Al120 6.62 10.26 17.56; C121 9.95 6.72 18.78; H122 9.53 5.72 18.65; H123 9.70 7.06 19.79; H124 11.03 6.69 18.65; C125 5.96 10.58 19.35"}, "notes_on_the_results": {"doubts": ["By the path's end, Hf98–C125 parted too. The equation doesn't show that, and the energies include it."]}, "run_times": ["search for the lowest product with the learned potential PET-MAD and D3(BJ), 2 runs (128 to 133 atoms): 397 to 555 s each on 16 vCPUs (AMD EPYC).", "first guesses at the step's saddles with the learned potential PET-MAD and D3(BJ), 2 runs (128 to 133 atoms): 628 to 939 s each on 16 vCPUs (AMD EPYC).", "relaxations with a learned potential, and not DFT, 2 runs (123 to 128 atoms): 25 to 51 s each on one shared H100.", "checks of the proposed structures with the learned potential PET-MAD and D3(BJ), 3 runs (128 to 133 atoms): 52 to 151 s each on 8 vCPUs (AMD EPYC).", "r²SCAN+rVV10 relaxation in VASP, with the learned potential PET-MAD choosing the steps, 11 runs (120 to 128 atoms): 415 to 1,218 s each on 32 vCPUs (AMD EPYC, Intel Xeon).", "r²SCAN+rVV10 single point in VASP, after a rough start in RPBE, 14 runs (120 to 128 atoms): 335 to 709 s each on 32 vCPUs (AMD EPYC, Intel Xeon).", "r²SCAN+rVV10 relaxation of a molecule in VASP, with the learned potential PET-MAD choosing the steps, 3 runs (5 to 13 atoms): 74 to 1,055 s each on 8 vCPUs (AMD EPYC).", "r²SCAN+rVV10 single point of a molecule in VASP, after a rough start in RPBE, 3 runs (5 to 13 atoms): 80 to 161 s each on 8 vCPUs (AMD EPYC).", "relaxations with the learned potential PET-MAD and D3(BJ), 2 runs (123 to 128 atoms): 71 to 307 s each on 16 vCPUs (AMD EPYC).", "search for the step's paths with the learned potential PET-MAD and D3(BJ) (128 atoms): 6,697 s on 16 vCPUs (AMD EPYC).", "searches for saddles and their ends with a learned potential, and not DFT, 3 runs (128 atoms): 32 to 194 s each on one shared H100.", "turning groups about their bonds, with no energies: 4 s on 4 vCPUs (Intel Xeon).", "r²SCAN+rVV10 search for saddles and their ends in VASP, with the learned potential PET-MAD choosing the steps (128 atoms): 10,413 s on 32 vCPUs (AMD EPYC).", "rev-vdW-DF2 single point in VASP, after a rough start in RPBE, 5 runs (123 to 128 atoms): 204 to 276 s each on 16 vCPUs (AMD EPYC, Intel Xeon).", "RPBE single point in VASP, after a rough start in RPBE, 5 runs (123 to 128 atoms): 147 to 383 s each on 16 vCPUs (AMD EPYC, Intel Xeon).", "HSE06-D3(BJ) single point in VASP, after a rough start in RPBE, 5 runs (123 to 128 atoms): 855 to 1,353 s each on 32 vCPUs (AMD EPYC, Intel Xeon).", "rev-vdW-DF2 single point of a molecule in VASP, after a rough start in RPBE (5 atoms): 45 s on 8 vCPUs (AMD EPYC).", "RPBE single point of a molecule in VASP, after a rough start in RPBE (5 atoms): 27 s on 8 vCPUs (AMD EPYC).", "HSE06-D3(BJ) single point of a molecule in VASP, after a rough start in RPBE (5 atoms): 24 s on 8 vCPUs (AMD EPYC).", "r²SCAN+rVV10 force constants by finite differences in VASP, 4 runs (123 to 128 atoms): 7,386 to 9,216 s each on 32 vCPUs (AMD EPYC, Intel Xeon).", "r²SCAN+rVV10 force constants by finite differences in VASP (5 atoms): 713 s on 8 vCPUs (AMD EPYC)."]}